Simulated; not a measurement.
{"formula": "MgFeRh4Al2", "space_group": "P4/mmm", "property": "orbital make-up of the electronic states", "method": {"name": "r²SCAN, with Löwdin's projections of the states", "program": "our DFT code", "known_error": "In our tests on 61 crystals, our DFT code and VASP agreed within 0.05 eV on a centre and 1 point on a share nine times in ten, but another choice of orbitals often changes a share by 10 to 60% of itself, and typically moves a centre by 0.1 eV, or by 0.3 for an early metal's d and 0.7 for a metal's p."}, "notes": ["Our DFT code projects the states on free atoms' orbitals, made orthogonal by Löwdin's method, and our own script averages over energy, so counts and shares are approximate.", "A shell's centre is the mean energy of the middle 80% of its filled states, over all its element's atoms, and its marks are the means around their 10% and 90% points. Its count includes its share of the bonds, so a formally empty shell has one too.", "Energies are from the Fermi level, and states are counted down to −12 eV, or −17 for Al 3p. A shell may have gaps between its marks, so its centre is a mean and needn't be a level. Weight in a distant band can pull a mark far out, and the centre too.", "Densities of states are of both spins, and are converged to about 5%, except beside narrow peaks and in dips. Those at the Fermi level are averaged over about 0.1 eV, so beside a steep edge they take in its tail.", "The rest of the states lies in shells that aren't named, such as most elements' outer s, or in no orbital, as between the atoms. Most metals' empty p shells aren't projected on, so their neighbours' counts and shares take in part of that weight.", "The remaining notes are on the crystal's structure and ground state.", "r²SCAN can give a metal moments that are too large, or that the real one lacks, and can choose the wrong order."], "values": {"filled_shells": {"Fe 3d": {"electrons_per_atom": 6.4, "centre_eV": -3.82, "lower_mark_eV": -5.5, "upper_mark_eV": -1.3}, "Rh 4d": {"electrons_per_atom": 8.5, "centre_eV": -2.73, "lower_mark_eV": -4.9, "upper_mark_eV": -1.1}, "Al 3p": {"electrons_per_atom": 2.3, "centre_eV": -3.7, "lower_mark_eV": -6.0, "upper_mark_eV": -1.0}}, "states_at_the_fermi_level_per_eV_per_atom": 0.16, "mean_states_per_eV_per_atom_in_ranges_from_the_fermi_level": {"−1.5 to 0 eV": 0.7, "−0.3 to 0 eV": 0.26, "0 to 0.3 eV": 0.12, "0 to 1.5 eV": 0.51}, "shares_at_the_fermi_level_percent": {"Rh 4d": 47, "Al 3p": 17, "Fe 3d": 17, "the rest": 19}, "states_at_the_fermi_level_per_eV_per_atom_of_its_element": {"Fe 3d": 0.22, "Rh 4d": 0.15, "Al 3p": 0.11}}, "structure": {"cell": {"a": 4.24, "c": 6.012}, "sites": [["Mg", "1a", 0, 0, 0], ["Fe", "1d", 0.5, 0.5, 0.5], ["Rh", "4i", 0, 0.5, 0.2563], ["Al", "1b", 0, 0, 0.5], ["Al", "1c", 0.5, 0.5, 0]], "relaxed_in": "r²SCAN", "starting_structure": "a calculated one from the Open Quantum Materials Database"}, "ground_state": {"method": "r²SCAN", "program": "our DFT code", "energy_above_hull_meV_per_atom": 0, "magnetic_order": "ferromagnetic"}, "notes_on_the_results": {"notes": ["Within 1.5 eV of the Fermi level the density of states, per eV and atom and averaged over about 0.1 eV, is highest (1.28) at the lower end of that range. Within 1.5 eV of the Fermi level it is lowest (0.10) at +0.35 eV."]}, "run_times": {"this_property": ["Our DFT code, r²SCAN single point with density of states (8 atoms, 486 k-points, 2,816-point k-mesh for the density of states, spin-polarised): 42 s on 16 vCPUs (AMD EPYC)."]}}